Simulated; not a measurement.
{"formula": "CaPdGa2Al", "space_group": "Imm2", "property": "relaxed structure and formation energy", "method": {"name": "r²SCAN", "program": "dft", "known_error": "On alloys and other crystals with few anions or none in our tests, it missed measured formation enthalpies by 0.05 eV per atom and volumes by 1.5% on average. Its competing phases and elements may have used any of our builds. Put on one zero, their energies agreed within 0.13 meV per atom in nine of ten, but about one magnetic run in fifty ended in another state."}, "notes": ["A learned potential took the relaxation's first steps, and DFT finished it. No distortion of lower symmetry was looked for, except any that an order of spins or orbitals brings, so the crystal may be unstable against one.", "The hull is built from a list of measured and predicted phases of these elements, in the same method. Most of those were relaxed by a learned potential and then loosely by DFT, which in a few left the potential's cell as it was.", "In our tests the cohesive energies of 22 transition metals missed by 0.4 eV per atom on average, and a compound carries its elements' errors in proportion.", "The states at the Fermi level are averaged over about 0.1 eV.", "A label such as Ga1 counts that element's sites, in the structure's order.", "Our list of phases has no other structure of this formula, so none was compared."], "structure": {"cell": {"a": 4.128, "b": 4.197, "c": 11.055}, "sites": [["Ca", "2a", 0, 0, 0], ["Pd", "2a", 0, 0, 0.3779], ["Ga", "2a", 0, 0, 0.604], ["Ga", "2b", 0, 0.5, 0.2503], ["Al", "2b", 0, 0.5, 0.7511]], "relaxed_in": "r²SCAN", "before_relaxation": {"source": "a calculated one from the Alexandria database", "space_group": "Imm2", "cell": {"a": 4.144, "b": 4.203, "c": 11.284}, "sites": [["Ca", "2a", 0, 0, 0], ["Pd", "2a", 0, 0, 0.3815], ["Ga", "2a", 0, 0, 0.6047], ["Ga", "2b", 0, 0.5, 0.253], ["Al", "2b", 0, 0.5, 0.7542]]}}, "values": {"formation_energy_eV_per_atom": -0.64, "energy_above_hull_meV_per_atom": 91, "cohesive_energy_eV_per_atom": 3.73, "band_gap_eV": 0.0, "states_at_fermi_level_per_eV_per_atom": 0.37, "unenhanced_sommerfeld_coefficient_mJ_per_K2_per_mol_of_atoms": 0.87, "density_g_per_cm3": 5.43, "volume_Å3_per_atom": 19.15, "magnetic_order": "none", "dimensions_of_bonding": 3, "is_polar": true, "nearest_neighbours_Å": {"Pd–Al": 2.5, "Pd–Ga": 2.5, "Ca–Ga": 3.16}, "neighbours": {"Ca": "8 Ga (4 at 3.16, 2 at 3.45 and 2 at 3.47 Å), 4 Pd at 3.24 Å and 4 Al at 3.46 Å", "Pd": "2 Al at 2.50 Å, 3 Ga (1 at 2.50 and 2 at 2.53 Å) and 4 Ca at 3.24 Å", "Ga1": "1 Pd at 2.50 Å, 2 Ga at 2.62 Å, 2 Al at 2.65 Å and 4 Ca at 3.16 Å", "Ga2": "2 Pd at 2.53 Å, 2 Ga at 2.62 Å, 4 Al at 2.94 Å and 4 Ca (2 at 3.45 and 2 at 3.47 Å) [distorted cuboctahedron]", "Al": "2 Pd at 2.50 Å, 6 Ga (2 at 2.65 and 4 at 2.94 Å) and 4 Ca at 3.46 Å [distorted cuboctahedron]"}, "lowest_mixture_of_other_formulas": [{"formula": "CaGa2", "space_group": "P6_3/mmc", "share_of_atoms": 0.6, "formation_energy_eV_per_atom": -0.601, "structure_is_from": "the Materials Project"}, {"formula": "PdAl", "space_group": "P2_13", "share_of_atoms": 0.4, "formation_energy_eV_per_atom": -0.926, "structure_is_from": "the Materials Project"}], "energy_above_that_mixture_meV_per_atom": 91}, "notes_on_the_results": {"notes": ["The formation energy is relative to fcc Ca, fcc Pd (ferromagnetic in r²SCAN, unlike the real metal; the moments lower that metal by about 10 meV per Pd atom), α-Ga and fcc Al.", "No moments survive from a start with parallel spins."]}, "run_times": {"relaxation_and_ground_state": ["The learned potential PET-MAD, first guess at the structure, which DFT may not use (5 atoms): 12 s on 4 vCPUs (AMD EPYC).", "r²SCAN single point, 4 runs (5 atoms): from 7 s (432 k-points, light settings) to 15 s (864 k-points) on 4 vCPUs (AMD EPYC), summing to 42 s.", "r²SCAN relaxation (5 atoms, 392 k-points, 5 steps): 18 s on 4 vCPUs (AMD EPYC).", "r²SCAN relaxation (5 atoms, 864 k-points, 4 steps): 12 s on 16 vCPUs (AMD EPYC).", "r²SCAN single point with band energies (5 atoms, 480 k-points, bands at 331 k-points): 25 s on 4 vCPUs (Intel Xeon).", "Together these used 9.7 vCPU-minutes."]}}